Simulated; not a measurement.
{"formula": "SrVO2(SeO3)F", "space_group": "Pbca", "property": "point defect", "of": {"defect": "interstitial H"}, "method": {"name": "r²SCAN supercell at one k-point, searched from several starting structures in PBEsol, corrected for its size, and set against HSE06's band edges", "program": "VASP 6.6.1, with our DFT code for the band edges and the permittivity, and pydefect 0.10.1 for the correction"}, "notes": ["Charges from +1 to −1 were calculated, in a supercell of 144 atoms whose images lie 12.7 Å apart. There, at one mean-value k-point, away from Γ, VASP relaxed eleven defect structures with PBEsol, and then, with r²SCAN, the best at each charge that the defect held. A relaxation stops, often at its first step in the second functional, once it is predicted to gain under 4 meV more in the first or 8 meV in the second, and that gain is counted. One that runs out of steps may have up to 50 meV left. The size correction (after Kumagai and Oba) uses a static permittivity of 7.0 to 12.9 by axis.", "Only its likeliest places were calculated, so a lower one may have been missed. Only the nearest neighbours are listed, so longer bonds may be left out. In such a compound of V, HSE06's gap may be too wide as well as too narrow, and the levels' depths err with it. The edges' error also passes into the formation energies of charged states, and of those with a shallow or localised carrier.", "The remaining notes are on the crystal's structure and ground state.", "In our tests on thirteen oxides of pentavalent V, the gap in r²SCAN was from 13% narrower than the measured one to 30% wider, and more often wider."], "structure": {"cell": {"a": 8.033, "b": 12.888, "c": 9.806}, "sites": [["Sr", "8c", 0.136, 0.1792, 0.2341], ["V", "8c", 0.0862, 0.5962, 0.9511], ["Se", "8c", 0.1707, 0.5915, 0.5542], ["O", "8c", 0.0484, 0.0158, 0.373], ["O", "8c", 0.1284, 0.6122, 0.391], ["O", "8c", 0.1363, 0.1545, 0.5692], ["O", "8c", 0.1859, 0.6684, 0.8428], ["O", "8c", 0.2288, 0.0387, 0.0575], ["F", "8c", 0.0982, 0.7011, 0.1061]], "relaxed_in": "r²SCAN", "starting_structure": "a measured one from the Crystallography Open Database"}, "values": {"host_band_gap_eV": 4.49, "stable_charges": [1, 0], "further_charges_may_be_stable": true, "transition_levels": [{"charges": "+1/0", "above_valence_band_eV": 2.44, "below_conduction_band_eV": 2.05, "kind": "electron localised at the defect"}], "formation_energy_with_fermi_level_at_valence_band_top_eV": {"+1": -1.98, "0": 0.46, "-1": 5.4}, "formation_energy_with_fermi_level_in_mid_gap_eV": 0.27, "growth_for_these_energies": {"favours_the_defect": "most", "chemical_potentials_from_elements_at_0_K_eV": {"H": -0.94}, "in_equilibrium_with": ["elemental Se", "solid SrF₂ from the Materials Project", "solid H₂O from the Materials Project", "solid SrV₂O₆ from the Materials Project"]}, "unpaired_electrons": {"+1": 0, "0": 1}, "capture_of_a_carrier": {"charge_before": 0, "captures": "hole", "zero_phonon_line_eV": 2.44, "relaxation_energy_eV": 0.8, "mean_phonon_energy_meV": 91, "huang_rhys_factor": 8.8, "classical_barrier_to_nonradiative_capture_eV": 0.83, "emission_peak_if_radiative_eV": 1.64, "emission_width_at_300_K_eV": 0.66}}, "ground_state": {"method": "r²SCAN", "program": "our DFT code", "energy_above_hull_meV_per_atom": 0, "magnetic_order": "none"}, "notes_on_the_results": {"notes": ["Aligned by the mean electrostatic potential, HSE06's valence-band top lies 0.66 eV below r²SCAN's, and its conduction-band bottom 0.56 eV above r²SCAN's, whose gap is 3.27 eV with the supercell's settings. Unless it is said below, a deep level stays put while those edges move, so its depth changes by that edge's shift.", "At the level (+1/0) the electron is localised on a single V (one with 1 F and 5 O neighbours). Its energy is taken from the orbital that it fills, in the distorted cell with that orbital empty, since r²SCAN would spread it out, and moves with the conduction-band bottom from r²SCAN to HSE06. It isn't known whether the defect can turn negative, since no starting structure put a second electron into the first one's distortion.", "At a charge of +1, it has 1 O at 1.05 Å. At a charge of 0 the defect has the localised electron. 78% of its orbital is on one V, with 7% on one O nearby. The V's 5 bonds to O, of 1.64 to 2.02 Å, change by between −0.01 and +0.11 Å, and its bond to F, of 2.09 Å, lengthens by 0.01 Å.", "At a charge of −1 it or the atoms near it can rearrange, but the best such structure that was found misses being stable by 0.45 eV where it comes nearest: it has 1 Se at 1.51 Å.", "From H₂ gas at 1000 K and 1 bar, whatever else that would form, H⁺ costs −2.21 eV with the Fermi level at the valence-band top.", "At a charge of 0 the defect can capture a hole from the valence-band top, which frees 2.44 eV. The atoms then move, by 2.3 amu^½ Å in mass-weighted distance, and give 0.80 eV to phonons, so the emission peaks at 1.64 eV. Of that relaxation, 0.28 eV is the correction for the cell's size, mostly for the ions' polarisation beyond it. The motion and its forces are only those within the cell. By the forces that set off that motion, the phonons' mean energy is 91 meV, and so the Huang–Rhys factor is 8.8. That makes the band 0.64 eV wide at half its height in the cold, and 0.66 eV at 300 K. The two states' parabolas cross 0.83 eV up, which is the classical barrier to capture without light. Any error in HSE06's gap passes into these energies. Stiff modes rule the phonons' mean energy, so the Huang–Rhys factor is a lower bound. The hole is taken from its band's edge, though by this method it first traps itself in this crystal, by 0.69 eV, which would lower the zero-phonon line by as much. In our tests in GaN, this method's emission peaks were 0.15 to 0.9 eV too low.", "By this method an electron also traps itself in the perfect crystal, by 0.97 eV, so no more than the rest of its depth binds it to the defect.", "F₂, H₂ and O₂ are taken as no richer than at 1000 K and 1 bar, and all else is at 0 K. Steam and hydrogen's other gaseous compounds are counted only as solids at 0 K, so in a crystal that hydrogen reduces easily the true formation energy is higher. With the Fermi level less than 1.98 eV above the valence-band top its energy is below zero, so it would form until it had pushed the Fermi level back."], "on_the_method": {"known_error": "This sort of defect wasn't checked systematically, but donors' levels deeper than 0.1 eV were 0.4 eV from measured ones on average, and anion vacancies' 0.6 eV; formation energies were 0.5 eV off for Schottky and Frenkel pairs, nearly all in halides, and a like calculation of neutral oxygen vacancies was 0.8 eV off."}}, "run_times": {"this_property": ["Our DFT code, r²SCAN single point (72 atoms, 12 k-points): 19 s on 16 vCPUs (AMD EPYC).", "Our DFT code, HSE06 single point with band energies (72 atoms, 4 k-points, bands at 1 k-point): 4.0 min on 32 vCPUs (AMD EPYC).", "Our DFT code, r²SCAN single point with band energies (72 atoms, 24 k-points, bands at 4 k-points): 27 s on 16 vCPUs (AMD EPYC).", "Our DFT code, r²SCAN DFPT Γ-point phonons, permittivity and Born charges with their ground state (72 atoms, 12 k-points, further k-points of its own for the field's response): 7.2 min on 16 vCPUs (AMD EPYC).", "pydefect, finite-size charge corrections, 16 runs: 2 to 5 s each on 4 vCPUs, summing to 47 s.", "Its runs, timed or not, include those on the perfect crystal, and any on an element, but not those behind its hull of competing phases."]}}